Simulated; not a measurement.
{"formula": "LaAl3", "space_group": "P6_3/mmc", "property": "phonon spectrum", "method": {"name": "harmonic phonons by finite displacements in r²SCAN", "program": "The DFT code for the forces and phonopy 4.13 for the interpolation, with our own scripts for the force constants and sums", "known_error": "In our tests on crystals that r²SCAN makes metals without moments, the entropy at 298 K was typically 2% from the measured one and at worst 13% too low (13 crystals), the highest optical frequency at Γ, without any longitudinal shift, typically 4% and at worst 14% (14), and the zone's boundary wasn't tested."}, "notes": ["The force constants are from frozen waves at 6 distinct wavevectors, on a superlattice that is at least 13 Å across.", "The electrons are smeared by 0.15 eV, which weakens any anomaly that comes from the Fermi surface.", "The sums over the modes are given whether or not the crystal survives to each temperature, and leave out anharmonicity, thermal expansion and the electrons' part.", "The k-points can move a metal's low modes far: in our tests a denser mesh raised one by half in one metal, and made a large imaginary one real in another.", "An instability that the Fermi surface causes between the calculated wavevectors could be missed, as could a weak one to a uniform strain.", "The Debye temperature is that of a Debye spectrum with the same mean frequency, and can lie far from the usual one, which rests on the sound waves.", "The dispersion's lines are in the reciprocal axes of the conventional cell, and run from Γ up to the wave that doubles the primitive cell. A point with * is interpolated, which is least sure for the lowest branches, and can make a real mode imaginary."], "caution": "The crystal's structure or ground state is in some doubt; see the notes after the results.", "values": {"has_imaginary_modes": false, "highest_frequency_cm-1": 330, "optical_frequencies_at_gamma_cm-1": [106, 106, 122, 166, 184, 187, 187, 193, 193, 203, 203, 224, 260, 260, 267, 267, 269, 284, 284, 300, 330], "frequencies_at_zone_boundary_cm-1": {"M": [58, 97, 101, 104, 111, 112, 138, 155, 164, 170, 197, 197, 202, 213, 227, 260, 267, 268, 277, 282, 289, 289, 290, 329], "L": [91, 91, 111, 111, 112, 112, 179, 179, 182, 182, 201, 201, 213, 213, 218, 218, 235, 235, 301, 301, 304, 304, 316, 316], "A": [112, 112, 112, 112, 112, 112, 180, 180, 180, 180, 205, 205, 211, 211, 211, 211, 232, 232, 300, 300, 300, 300, 313, 313]}, "dispersion_cm-1": {"(ζ, 0, 0)": {"ζ = 0": [0, 0, 0, 106, 106, 122, 166, 184, 187, 187, 193, 193, 203, 203, 224, 260, 260, 267, 267, 269, 284, 284, 300, 330], "ζ = 1/8*": [20, 30, 33, 107, 107, 120, 164, 179, 182, 185, 194, 194, 203, 205, 224, 260, 261, 267, 268, 271, 284, 285, 298, 330], "ζ = 1/4*": [38, 59, 64, 107, 110, 116, 162, 169, 169, 181, 195, 195, 203, 209, 225, 260, 264, 267, 272, 275, 287, 287, 295, 330], "ζ = 3/8*": [52, 82, 92, 105, 109, 113, 151, 159, 162, 175, 196, 197, 202, 212, 226, 260, 266, 268, 276, 280, 288, 289, 291, 329], "ζ = 1/2": [58, 97, 101, 104, 111, 112, 138, 155, 164, 170, 197, 197, 202, 213, 227, 260, 267, 268, 277, 282, 289, 289, 290, 329]}, "(ζ, ζ, 0)": {"ζ = 0": [0, 0, 0, 106, 106, 122, 166, 184, 187, 187, 193, 193, 203, 203, 224, 260, 260, 267, 267, 269, 284, 284, 300, 330], "ζ = 1/6*": [46, 67, 70, 109, 109, 114, 161, 165, 166, 178, 195, 196, 203, 210, 226, 261, 264, 269, 271, 277, 287, 288, 293, 329], "ζ = 1/4*": [68, 90, 91, 108, 108, 112, 150, 153, 160, 169, 196, 197, 205, 210, 227, 262, 265, 272, 274, 280, 289, 290, 290, 329], "ζ = 1/3*": [88, 88, 103, 103, 106, 108, 146, 154, 154, 165, 197, 197, 208, 208, 227, 264, 264, 275, 275, 280, 287, 291, 291, 329], "ζ = 1/2": [58, 97, 101, 104, 111, 112, 138, 155, 164, 170, 197, 197, 202, 213, 227, 260, 267, 268, 277, 282, 289, 289, 290, 329]}, "(0, 0, ζ)": {"ζ = 0": [0, 0, 0, 106, 106, 122, 166, 184, 187, 187, 193, 193, 203, 203, 224, 260, 260, 267, 267, 269, 284, 284, 300, 330], "ζ = 1/8*": [35, 35, 51, 108, 108, 117, 169, 183, 183, 184, 194, 194, 201, 201, 223, 252, 252, 267, 271, 271, 291, 291, 302, 329], "ζ = 1/4": [68, 68, 91, 109, 113, 113, 177, 177, 178, 189, 192, 192, 199, 199, 221, 238, 238, 261, 280, 280, 301, 301, 306, 325], "ζ = 3/8*": [95, 95, 108, 110, 116, 116, 176, 176, 187, 187, 191, 202, 202, 209, 215, 224, 224, 249, 291, 291, 305, 305, 309, 319], "ζ = 1/2": [112, 112, 112, 112, 112, 112, 180, 180, 180, 180, 205, 205, 211, 211, 211, 211, 232, 232, 300, 300, 300, 300, 313, 313]}}, "density_of_states": {"bin_width_cm-1": 20, "percent_of_modes": [0, 0, 1, 3, 5, 16, 0, 2, 10, 12, 12, 6, 4, 7, 10, 9, 3]}, "mean_frequency_cm-1": 202, "mean_frequency_by_element_cm-1": {"La": 112, "Al": 232}, "debye_temperature_of_the_mean_frequency_K": 387, "widest_gap_cm-1": 16, "branch_groups": [{"branches": 6, "range_cm-1": [0, 122], "kinetic_energy_percent": {"La": 86, "Al": 14}}, {"branches": 18, "range_cm-1": [138, 330], "kinetic_energy_percent": {"Al": 95}}], "zero_point_energy_meV_per_atom": 37.5, "vibrational_free_energy_meV_per_atom": {"50 K": 37, "100 K": 35, "200 K": 20, "298 K": -5, "600 K": -124, "1000 K": -341}, "vibrational_entropy_J_per_K_mol_atoms": {"50 K": 2.0, "100 K": 8.1, "200 K": 20.1, "298 K": 28.8, "600 K": 45.5, "1000 K": 58.0}, "isochoric_heat_capacity_J_per_K_mol_atoms": {"50 K": 4.8, "100 K": 13.3, "200 K": 20.7, "298 K": 22.9, "600 K": 24.4, "1000 K": 24.7}, "isochoric_specific_heat_at_298_K_J_per_g_K": 0.416, "mean_on_site_force_constant_N_per_m": {"La": 114, "Al": 91}, "rms_displacement_along_one_axis_at_298_K_Å": {"La": 0.076, "Al": 0.09}, "rms_displacement_along_one_axis_at_0_K_Å": {"La": 0.035, "Al": 0.055}, "rms_displacement_by_axis_at_298_K_Å": {"La": {"c": 0.076, "perpendicular to c": 0.077}, "Al": {"c": 0.081, "perpendicular to c": 0.095}}}, "structure": {"cell": {"a": 6.732, "c": 4.57}, "sites": [["La", "2c", "1/3", "2/3", 0.25], ["Al", "6h", 0.8638, 0.7276, 0.25]], "relaxed_in": "r²SCAN", "starting_structure": "a calculated one from the Materials Project"}, "ground_state": {"method": "r²SCAN", "program": "dft", "energy_above_hull_meV_per_atom": 0, "magnetic_order": "none"}, "notes_on_the_results": {"notes": ["The zone's boundary is listed only where a wave doubles the cell. The softest mode there has 64% of its kinetic energy on La and 36% on Al, and moves the atoms mostly perpendicular to c.", "The remaining notes are on the crystal's structure and ground state.", "Learned potentials relaxed some other structures of this formula and put them higher, and DFT didn't calculate them, so one may still be lower."]}, "run_times": {"this_property": ["r²SCAN single point (8 atoms, 768 k-points): 19 s on 4 vCPUs (Intel Xeon).", "r²SCAN single point, 20 runs: from 19 s (8 atoms, 768 k-points) to 2.8 min (32 atoms, 192 k-points) on 16 vCPUs, summing to 27 min.", "phonopy, phonon spectrum and thermal properties from given force constants (8 atoms): 1 s on 4 vCPUs (AMD EPYC).", "phonopy, phonon density of states from given force constants (8 atoms): 2 s on 4 vCPUs (AMD EPYC).", "phonopy, phonon dispersion from given force constants (8 atoms): 2 s on 4 vCPUs (AMD EPYC).", "Together these used 7.3 vCPU-hours."]}}